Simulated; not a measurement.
{"step": "SiHN(CH3)2* → N(CH3)2* + SiH*", "face": "HfSi(210)", "about": "Part of a network of reactions for the thermal atomic layer deposition of HfSi on itself. The slab was cut from the crystal at rev-vdW-DF2's lattice (a = 6.878, b = 3.778, c = 5.234 Å), and is 6.0 Å thick, with its lowest 42% of atoms held and Si outermost. In rev-vdW-DF2 it had the lowest surface energy of 39 endings of 9 low-index faces that aren't polar, each in its smallest cell, at chemical potentials midway between those of the film's equilibria with its two neighbouring solids. In rev-vdW-DF2's tests of this slab with Cl, CO and an adatom, a finer k-mesh than the energies' moved an energy of adsorption by up to 0.004 eV (0.2%), a wider cell (where the site was the same) by 0.009 eV (0.5%), and more held layers by 0.07 eV (4.1%), where the percentages are of those energies' mean size.", "method": "Plane-wave PAW DFT in our DFT code. rev-vdW-DF2 made the structures and vibrations, from starts that learned potentials proposed, and r²SCAN+rVV10, optB88-vdW and RPBE are single points on those structures. optB88-vdW is close kin to rev-vdW-DF2, so their agreement shows little, and RPBE has no dispersion, so it binds large fragments too weakly. A star marks what is adsorbed. Each fragment is alone in its cell on a clean face, where a film that grows is crowded and rough. Energies are electronic, with no zero-point energy unless they say so. The slab is Hf24Si24, with its lowest 20 atoms held, in a cell of 1.07 nm² by 22.5 Å, with a dipole correction. Its k-mesh is 2×2 shifted for structures and 3×3 for energies, which are extrapolated from a Gaussian smearing of 0.2 eV. Each energy had a search for lower electronic states. rev-vdW-DF2's also tested for a magnet, and the other methods have spin only where it found one. Wavenumbers are with the slab held still, so by the reduced mass the stretch of a bond to one of its atoms is too low, by up to about half where that atom is much the lighter. Reactants and products are each at their lowest found, and apart, from runs that aren't among those timed here. Atoms count as bonded within 1.22 times the sum of their covalent radii plus 0.1 Å, and hollows of different stacking aren't told apart.", "search": "The learned potential PET-MAD began 18 scans and 40 guesses with the bonds half made, and refined the lowest, which it also tried at 24 other places. Another learned potential climbed from 32 copies of the lowest tops. DFT tried 4 of the lowest paths, and a lower one may exist. Moves between sites and conformers are taken to be faster than the step. One calculator jumped between all these structures, which is the likely cause of any warning on its trajectory's energy.", "known_errors": ["Against 15 barriers of small molecules on Ru, Rh, Ir and NiAl, derived from measurements (three are those of functionals that match molecular beams, one of them RPBE), the mean absolute error was 0.41 eV (46% of the mean size) in rev-vdW-DF2, 0.50 (55%) in r²SCAN+rVV10, 0.35 (39%) in optB88-vdW and 0.16 (18%) in RPBE. On average rev-vdW-DF2 put the 7 from the gas 0.56 eV (77%) too low, the 5 splittings on the surface 0.29 eV (31%) too low and the 3 recombinations 0.28 eV (22%) too high. In rev-vdW-DF2, 29 differences between them of over 0.2 eV (0.87 on average) were 58% off, and 86% had the right sign. So rev-vdW-DF2 missed our pass mark (0.2 eV and 25%, with differences under 50% off and 85% right in sign). RPBE met it. Trends between faces are barely tested. No measured case had a halogen, a precursor or a large ligand, or was on Mo or a silicide.", "A random 162 steps were searched again on PET-MAD alone, about three times as hard and from another seed. In rev-vdW-DF2 its top was over 0.1 eV lower (about 14% of a typical barrier) in 24, and that much higher in 11. Only 10 of the lower ones were converged saddles that lead to the products, and those were at most 0.5 eV lower.", "As a test of the program alone, VASP made r²SCAN+rVV10 single points on the same structures for 1099 steps of smaller fragments without spin. Its barriers differed from our DFT code's by a mean 0.004 eV (0.6% of their mean size), and by at most 0.03."], "outcome": "The top is a saddle that was converged on DFT's forces, with a negative curvature along its mode. DFT relaxations from its two sides gave the structures before and after it. Those could stop at 0.05 eV/Å, so either may be a shelf and no true minimum.", "top_above_the_reactants_eV": {"rev-vdW-DF2": 0.94, "r²SCAN+rVV10": 1.11, "optB88-vdW": 0.95, "RPBE": 0.92, "range": "0.19 eV, 19% of their mean size (0.17 eV without RPBE)"}, "reaction_energy_eV": {"rev-vdW-DF2": 0.66, "r²SCAN+rVV10": 0.79, "optB88-vdW": 0.62, "RPBE": 0.5, "range": "0.29 eV, 45% of their mean size (0.17 eV without RPBE)", "signs": "agree"}, "rates": {"about": "By transition-state theory, at kT/h over the highest in free energy of the top and the two sides, with no tunnelling, diffusion or count of equivalent paths. Where two fragments meet, a constant is per site, and is to be multiplied by both coverages. The adsorbate's atoms vibrate harmonically on a rigid slab, with imaginary modes and those under 50 cm⁻¹ raised to that, which understates the entropy of what is loosely bound.", "°C": [200, 300, 400], "forward": {"rev-vdW-DF2_zero_point_change_to_the_top_eV": -0.05, "rev-vdW-DF2_prefactor_over_the_top_at_300_°C_per_s": "1.1e+13", "log10_rate_constant_per_s": {"rev-vdW-DF2": [3.5, 5.2, 6.4], "r²SCAN+rVV10": [1.6, 3.7, 5.1], "optB88-vdW": [3.4, 5.1, 6.3], "RPBE": [3.8, 5.4, 6.6], "range": [2.2, 1.7, 1.5], "range_without_RPBE": [1.9, 1.5, 1.3]}}, "backward": {"rev-vdW-DF2_zero_point_change_to_the_top_eV": 0.01, "rev-vdW-DF2_prefactor_over_the_top_at_300_°C_per_s": "6.9e+11", "log10_rate_constant_per_s": {"rev-vdW-DF2": [8.7, 9.3, 9.6], "r²SCAN+rVV10": [8.3, 8.9, 9.3], "optB88-vdW": [8.2, 8.8, 9.2], "RPBE": [7.3, 8.1, 8.6], "range": [1.4, 1.2, 1.0], "range_without_RPBE": [0.5, 0.5, 0.4]}}}, "in_rev-vdW-DF2": {"apart": {"SiHN(CH3)2*": "N to 1 Hf; Si to 2 Hf and 1 Si", "N(CH3)2*": "N to 1 Hf", "SiH*": "Si to 2 Hf and 1 Si; H to 1 Hf"}, "along_the_path": {"before": {"eV_against_the_top_on_the_structures_mesh": -0.43, "parting_N5–Si10_Å": 1.91, "bonded": "N to 1 Hf; Si to 3 Hf and 1 Si; H to 1 Hf"}, "top": {"eV_against_the_top_on_the_structures_mesh": 0.0, "parting_N5–Si10_Å": 2.73, "bonded": "N to 1 Hf; Si to 3 Hf and 1 Si; H to 1 Hf"}, "after": {"eV_against_the_top_on_the_structures_mesh": -0.13, "parting_N5–Si10_Å": 3.61, "bonded": "N to 1 Hf; Si to 2 Hf and 1 Si; H to 1 Hf"}}, "at_the_top": {"bonds_to_the_slab_Å": {"N5–Hf(s)": [2.14], "Si10–Si(s)": [2.48], "Si10–Hf(s)": [2.77, 2.82, 3.27], "H11–Hf(s)": [2.05]}, "own_bonds_Å": {"C1–N5": 1.47, "N5–C6": 1.47, "Si10–H11": 1.59}, "bader_charge_e": -0.81, "bader_charges_e": {"C1": 0.31, "N5": -1.12, "C6": 0.31, "Si10": 0.34}, "work_function_eV": {"clean": 4.4, "with_it": 4.17}, "d_band_centre_of_the_bonded_atoms_when_clean_eV": 1.4, "largest_move_of_a_slab_atom_Å": 0.39, "wavenumbers_cm-1": "108i 83 104 115 156 183 190 251 254 281 319 513 581 914 1006 1052 1058 1089 1104 1198 1377 1401 1417 1424 1436 1443 1574 2880 2884 2924 2928 3012 3025", "structure_Å": "C1 0.00 0.00 2.94; H2 -0.44 0.92 3.37; H3 0.28 -0.66 3.78; H4 0.91 0.28 2.39; N5 -0.98 -0.66 2.06; C6 -2.04 -1.18 2.93; H7 -2.80 -1.73 2.36; H8 -1.63 -1.84 3.70; H9 -2.55 -0.33 3.44; Si10 0.56 -2.80 1.35; H11 1.70 -1.69 1.21; Hf(s) -1.14 -0.39 -0.06; Si(s) -0.56 -3.01 -0.85; Hf(s) 1.86 -1.71 -0.83; Hf(s) 1.19 -4.96 -0.36"}}, "run_times": ["a search for a fragment's poses with the learned potential PET-MAD (59 atoms): 379 s on 16 vCPUs (Intel Xeon).", "a search for a step's saddles with the learned potential PET-MAD (59 atoms): 447 s on 16 vCPUs (AMD EPYC).", "rev-vdW-DF2 search for a saddle and its ends in our DFT code, with the learned potential PET-MAD choosing the steps, 2 runs (59 atoms): 819 to 950 s each on 16 vCPUs (AMD EPYC, Intel Xeon).", "rev-vdW-DF2 relaxation of a slab in our DFT code (48 atoms): 69 s on 16 vCPUs (Intel Xeon).", "rev-vdW-DF2 single point on a slab in our DFT code, with a search for lower electronic states, 3 runs (48 to 59 atoms): 25 to 248 s each on 16 vCPUs (AMD EPYC, Intel Xeon).", "r²SCAN+rVV10 single point on a slab in our DFT code, with a search for lower electronic states, 2 runs (48 to 59 atoms): 90 to 143 s each on 16 vCPUs (AMD EPYC).", "optB88-vdW single point on a slab in our DFT code, with a search for lower electronic states, 2 runs (48 to 59 atoms): 46 to 50 s each on 16 vCPUs (AMD EPYC).", "RPBE single point on a slab in our DFT code, with a search for lower electronic states, 2 runs (48 to 59 atoms): 24 to 52 s each on 16 vCPUs (AMD EPYC, Intel Xeon).", "searches for saddles and their ends with a learned potential, and not DFT (59 atoms): 32 s on one shared H100.", "rev-vdW-DF2 force constants of an adsorbate by finite differences in our DFT code, 2 runs (59 atoms): 284 to 350 s each on 16 vCPUs (AMD EPYC)."]}